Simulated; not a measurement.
{"formula": "Hf4AlSnN2", "space_group": "P-6m2", "property": "Bader charges", "method": {"name": "r²SCAN, with Bader's analysis of the density", "program": "our DFT code", "known_error": "In our tests on over 100 crystals, our DFT code's and VASP's mean charges of an element differed by 0.01 e in the median, and by about 0.3 e at most, in perchlorates, where our DFT code's match a calculation with all the electrons."}, "notes": ["Sites are numbered by element in the order of the structure's list, and are given only where an element's atoms differ by 0.05 e or more.", "A Bader charge is not an oxidation state: in a salt it's usually smaller, and in an alloy it also counts how the atoms share the space.", "Our own script averages the atoms' charges, and gives any maximum of the density on a bond between two like atoms of a non-metal or metalloid to those atoms.", "Electrons between the atoms, as in an electride, count as an atom's unless the density has a maximum there.", "The values leave out spin–orbit coupling."], "structure": {"cell": {"a": 3.212, "c": 14.4}, "sites": [["Hf", "2g", 0, 0, 0.3346], ["Hf", "2h", "1/3", "2/3", 0.1579], ["Al", "1a", 0, 0, 0], ["Sn", "1d", "1/3", "2/3", 0.5], ["N", "2i", "2/3", "1/3", 0.2453]], "relaxed_in": "r²SCAN", "starting_structure": "a calculated one from the Open Quantum Materials Database"}, "values": {"mean_charges_e": {"Hf": 1.45, "Al": -0.87, "Sn": -0.98, "N": -1.98}, "charges_of_unlike_sites_e": {"Hf1": 1.48, "Hf2": 1.43}, "mean_basin_volumes_Å3": {"Hf": 14.4, "Al": 22.1, "Sn": 25.3, "N": 11.9}}, "ground_state": {"method": "r²SCAN", "program": "our DFT code", "energy_above_hull_meV_per_atom": 69, "magnetic_order": "none"}, "run_times": {"this_property": ["Our DFT code, r²SCAN single point with Bader charges (8 atoms, 900 k-points): 47 s on 4 vCPUs (AMD EPYC)."]}}